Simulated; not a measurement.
{"formula": "YTiRu2", "space_group": "P4/mmm", "property": "optical response and colour of a metal", "method": {"name": "r²SCAN", "program": "dft", "known_error": "In our tests on 21 metals, its reflectance near 633 nm missed the measured one by 4 percentage points in the median, but by 19 to 28 in copper, TiN and AuAl₂, and in an earlier test by 38 in VN."}, "notes": ["The spectrum is that of independent particles, without local fields or spin–orbit coupling. The free electrons' damping isn't calculated, but taken as 0.1 eV. The transitions between bands are smeared by 0.1 eV, and their lifetimes, which would smooth peaks and dips, are left out.", "A reflectance is a flat surface's at normal incidence, and the colour is that of its mirror reflection in daylight. They and ε are means over polarisations. The film is free-standing and has that mean ε, and the sunlight is AM1.5G. The sphere is far smaller than the wavelength, and a value for a range is a mean over photon energy. The dip is the lowest clear local minimum from 390 to 750 nm, and its place is only rough.", "The lowest plasmon is taken as the first energy at which ε₁ rises through zero with an ε₂ under 2, or under 5 if that zero is sharp. The strongest peak of energy loss can lie far higher. Over 8 eV ε₁ often grazes zero, so the plasmon can be many eV wide, and another zero could have counted. Its energy hasn't been tested against measurement."], "structure": {"cell": {"a": 3.19, "c": 6.622}, "sites": [["Y", "1a", 0, 0, 0], ["Ti", "1b", 0, 0, 0.5], ["Ru", "2h", 0.5, 0.5, 0.2815]], "relaxed_in": "r²SCAN", "starting_structure": "a calculated one from the Alexandria database"}, "values": {"unscreened_plasma_energy_of_free_electrons_eV": 5.71, "least_unscreened_plasma_energy_over_polarisations_eV": 5.49, "polarisation_of_plasmon_and_onset": "none, as they are those of the mean ε", "lowest_plasmon_eV": 11.36, "interband_onset_eV": null, "reflectance_percent": {"450 nm": 50, "550 nm": 57, "633 nm": 54, "650 nm": 54}, "permittivity_at_633_nm": {"ε1": 9.1, "ε2": 25}, "dip_in_reflectance": {"wavelength_nm": 450, "reflectance_percent": 50}, "interband_ε2": {"0.5 eV": 25, "0.75 eV": 21, "1 eV": 12, "1.25 eV": 19, "1.5 eV": 17, "2 eV": 25, "3 eV": 24, "5 eV": 9.4}, "colour_CIELAB": {"L*": 79, "a*": -4, "b*": 4, "C*": 6}, "sunlight_absorbed_by_an_opaque_piece_percent": 43, "daylight_through_a_10_nm_film_percent": 16, "width_of_hyperbolic_range_eV": 0.0, "absorption_of_a_small_sphere_in_water_um2_per_um3": {"400 to 700 nm": 9.8, "700 to 1350 nm": 5.7}, "mean_interband_ε2_from_800_to_2500_nm": 18}, "ground_state": {"method": "r²SCAN", "program": "dft", "energy_above_hull_meV_per_atom": 74, "magnetic_order": "none"}, "notes_on_the_results": {"notes": ["The free electrons' plasma energy is 5.71 eV (5.8 across c and 5.5 along c). The mean ε₁ first rises through zero at 1.10 eV, but with an ε₂ of 17 that is too damped to count as a plasmon. The lowest zero that is sharp, or has little loss, is the plasmon at 11.36 eV.", "Up to 8 eV, the mean ε₂ of the transitions between bands has local peaks of 29 at 2.2 eV and 24 at 3.1 eV. It is already over 1 at 0.3 eV, the lowest energy that is looked at, so no onset is given. A clear window, in which it stays under 1 just above the plasmon, is looked for only where the plasmon lies under 5 eV.", "Between 0.5 and 5 eV, a small sphere of it in water absorbs with its most prominent peak at 1.11 eV, where its cross-section for each volume is 7.7 μm² per μm³ and ε is −3.7 + 12i for the polarisation that absorbs most. By 5 eV that cross-section has risen further, to 56. The sphere's plasmon needs ε₁ near −3.5 and a small ε₂.", "From 3.07 eV to 3.53 eV, ε₁ is negative for one polarisation and positive for another, and that is the widest of several such stretches. But to count as hyperbolic it has to be larger in size than ε₂ in both, and no such range is 0.05 eV wide. Within that stretch it comes nearest at 3.16 eV, where ε is 3.4 + 23i across c and −4.0 + 25i along c."]}, "run_times": {"this_property": ["r²SCAN single point with independent-particle optics (4 atoms, 968 k-points, 484-point k-mesh for the optics, 69 bands, k·p interpolation between the k-points): 32 s on 4 vCPUs (AMD EPYC)."]}}